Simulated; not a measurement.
{"subject": "A step of wet etching: the Si–H bond of Si(SiH₃)(OH)₂–H, attacked in water by H₂O₂ with F⁻, as an oxidant, with 3 further water molecules", "context": "The cluster is a free molecule that stands for one site of silicon, with no lattice to hold it. The etchant is met in buffered HF with H₂O₂. Clusters and etchants are crossed systematically, so this needn't be a workable etch, and one step's rate isn't a film's etch rate.", "cluster_smiles": "O[Si:1](O)([SiH3])[H:2]", "etchant_smiles": "[OH:3][OH:4].[F-]", "numbered_atoms": "1 is the centre, 2 leaves it, and 3 or an atom like it attacks, and parts from 4. Protons on N, O, S and halogens are free to move, so the names are of the starting forms.", "total_charge": -1, "method": {"search": "A learned potential (OrbMol-v2), with a correction for the solvent that we fitted to DFT, searched at random for the complexes, intermediates and saddles, with protons passing directly or by way of the other molecules. It kept only paths on which the named etchant breaks the named bond, though a water may bind the centre too, and which leave the cluster's other bonds whole. So an attack by another of the molecules, on another bond or on a capping group may be faster. Most of that search ran on a quicker network that we taught to copy the potential, which then refined the lowest. All structures are closed shells, so no path by way of radicals, or of the solid's own electrons and holes, was searched.", "structures_and_vibrations": "B3LYP-D4 in PySCF, in a C-PCM continuum of water with SMD's radii (but at least 2 Å for metals), then converged the lowest candidates, followed each saddle downhill to both its ends by relaxations in short steps, and gave the vibrations, by differences of its forces. Its basis is def2-SVP on H to F, and def2-TZVP on heavier atoms without the main groups' f functions, with diffuse functions on N, chalcogens and halogens. Every structure, vibration and energy here is from DFT or beyond. ", "energies": "Final energies are single points by PySCF, in the def2-TZVPD basis with density fitting, in SMD's continuum of water at 25 °C, with SMD18's radii for Br and I and at least 2 Å for each metal. Elements past Kr have def2's scalar-relativistic core potentials, and there is no other relativity, no spin–orbit coupling and no counterpoise correction. The second continuum is C-PCM, with 1.2 times the van der Waals radii (1.32 Å for H, and at least 2.4 Å for metals) and no surface tensions. The values in a vacuum are on the same structures. There most ions with two or more negative charges don't bind their last electrons, which only the basis holds in. CCSD(T) is a composite estimate of its basis limit in a vacuum, with ωB97M-V's solvation energy added: Hartree–Fock in quadruple zeta, MP2's correlation extrapolated from triple and quadruple zeta (both by PySCF), and Psi4's DLPNO-CCSD(T) less its local MP2 in triple zeta, with its normal cut-offs, but for a tight one on pairs and looser ones on triples. The bases are jun-cc-pV(n+d)Z for H, B to F and Al to Cl, cc-pwCVnZ for the d block, and aug-cc-pwCVnZ less its highest diffuse shell for the heavier p block, with core potentials from Cu on. The d block's outer cores and the heavier p block's d shells are correlated, and other cores are frozen. On 14 small reactions of ours, the local approximation was 0.014 eV (0.6% of their mean size) from canonical CCSD(T) on average, and at most 0.04 eV (3%), and bound every complex a little too weakly.", "charges_and_bond_orders": "Charges, Wiberg's bond orders (both in intrinsic atomic orbitals) and frontier levels are ωB97M-V's in SMD. Atoms are numbered by their lines in that point's own structure, and angles are in degrees.", "free_energies": "A free energy adds to each method's energy the zero-point and thermal terms of a rigid rotor and harmonic oscillator, with Grimme's free-rotor entropy for soft modes, at 1 mol/L. Each state is the lowest arrangement that was found for it, with no symmetry number or entropy of conformers, so values are for one bond. Changes of conformer and of hydrogen bonds, the moves of protons away from an intermediate's centre or within the reactants' and products' complexes, and a metal's uptake of water are all taken to be fast.", "barriers_and_rates": "The barrier is the largest rise in free energy along the path, from the separate reactants, their complex, or any intermediate that is reached before that rise's top. B3LYP-D4, with estimated thermal terms, judges which minima off the path are so reached. But where such a minimum seemed deep enough to raise the barrier, and its way in lay within about 30 kJ/mol of that top, ωB97M-V at 25 °C settles it for all methods. Every method's barrier is along the path that is lowest by ωB97M-V, which needn't be its own lowest. Rates are Eyring's, with no tunnelling or recrossing. The continuum is that of pure water at 25 °C at every temperature, which is a rough stand-in for a hot or concentrated bath, and its own entropy is counted in the energy. Bringing molecules together costs a gas's entropy here, so a barrier from the separate reactants probably grows too fast with temperature, by roughly 15 kJ/mol in 100 K, and these rates give no reliable activation energy."}, "known_errors": "These calculations missed their check against measurements, in every method. On 31 measured rates of molecules in water, ωB97M-V's barriers are 13 kJ/mol (17%) off on average, which is over a hundredfold in rate. It orders 49 of 53 clearly different pairs of molecules' rates rightly, but its differences are about as far off as the measured ones are large. Against 19 etch rates of Si, Ge and their compounds, each taken as one site's barrier, it's 27 kJ/mol (30%) off, and orders only 16 of 21 clear pairs rightly, so it doesn't predict selectivities. Its 22 activation energies are 30 kJ/mol (51%) too low on average. No molecule tested an oxidation, fluoride's attack on Si, or any bond of Si or Ge but Si–O, and nothing tested HfO₂, ZrO₂, a low-k film or any III–V compound but AlN. For Si–Si and Si–H bonds, ωB97M-V's barriers are 4 kJ/mol (5%) off on average against five etch rates of silicon, in baths with no oxidant. In our oxidations by peroxides, ωB97M-V is on average 14 kJ/mol (about 12% of the barrier) above CCSD(T) at 100 highest saddles whose O–O is over 1.7 Å, by up to 49, but on average level with it at 292 shorter ones. So a barrier with a long O–O is probably too high, and its choice between two mechanisms with unlike O–O lengths is unreliable. The products' complex is the lowest oxidised form that was found, which may lie further steps beyond the last saddle. In our own tests, three new searches in place of the one, with an earlier and less thorough way of following them up, moved 102 barriers by 4 kJ/mol (6%) on average, 13 of them by over 10, and by at most 26. Converging and vibrating the structures again in a triple-zeta basis on every atom moved 21 smaller cases' barriers by 1.2 kJ/mol (1.4%) on average, and by at most 4. The forces leave out the grid's response. Adding it, on a finer grid, moved 34 structures' free energies by 0.3 kJ/mol on average (0.4% of a typical barrier), and by at most 3.", "separate_reactants": {"about": "The zero of every level is the cluster alone at 1 mol/L, and the etchant together with its waters at 1 mol/L, each in the continuum. That leaves out the coming together of F⁻ and H₂O₂ from a dilute bath, whose free energy is −6 kJ/mol by ωB97M-V at 1 mol/L, from three waters round each. The etchant's waters are arranged as in a further search, for forms with fewer hydrogen bonds, whose softer vibrations lower the free energy. ", "cluster": {"centre": "Si2", "centre's_charge": 1.24, "centre's_neighbours": [{"atoms": "Si2–H6", "group": "H, which leaves", "length_ang": 1.486, "bond_order": 0.87, "charge": -0.21}, {"atoms": "Si2–O1", "group": "OH", "length_ang": 1.658, "bond_order": 0.75, "charge": -0.92, "hydrogen_bonds_accepted": 0, "angle_from_the_leaving_atom": 109}, {"atoms": "Si2–O3", "group": "OH", "length_ang": 1.658, "bond_order": 0.75, "charge": -0.92, "hydrogen_bonds_accepted": 0, "angle_from_the_leaving_atom": 109}, {"atoms": "Si2–Si4", "group": "SiH₃", "length_ang": 2.342, "bond_order": 0.96, "charge": 0.35, "angle_from_the_leaving_atom": 115}], "highest_filled_eV": -10.141, "lowest_empty_eV": 0.832}, "etchant_with_its_waters": {"molecules": "H₂O₂ + F⁻ + 3 H₂O", "highest_filled_eV": -10.671, "imaginary_modes_counted_as_real_per_cm": ["10i"]}}, "mechanism": "oxidation in several steps", "lowest_path_found": [{"point": "the reactants' complex", "molecules": "Si₂H₆O₂ + H₂O₂ + F⁻ + 3 H₂O", "free_energy_at_25_C_kJ_per_mol": {"ωB97M-V": 21.9, "PBE0-D3(BJ)": 12.0, "r²SCAN-D4": 7.6, "LC-ωPBE-D3(BJ)": 25.8, "CCSD(T)": 26.9, "ωB97M-V in C-PCM": 13.8}, "energy_without_thermal_terms_by_ωB97M-V_kJ_per_mol": -63.8, "centre": "Si2", "centre's_charge": 1.23, "centre's_neighbours": [{"atoms": "Si2–H5", "group": "H, which leaves", "length_ang": 1.488, "bond_order": 0.87, "charge": -0.2}, {"atoms": "Si2–O1", "group": "OH", "length_ang": 1.657, "bond_order": 0.75, "charge": -0.91, "hydrogen_bonds_accepted": 1, "angle_from_the_leaving_atom": 110}, {"atoms": "Si2–O3", "group": "OH", "length_ang": 1.641, "bond_order": 0.79, "charge": -0.95, "hydrogen_bonds_accepted": 0, "angle_from_the_leaving_atom": 105}, {"atoms": "Si2–Si4", "group": "SiH₃", "length_ang": 2.353, "bond_order": 0.93, "charge": 0.31, "angle_from_the_leaving_atom": 111}]}, {"point": "saddle 1", "what": "Between the two ends of its descents, Si2–O7 forms, H12 moves from O7 to O1 and H18 moves from F8 to O3.", "unstable_mode_per_cm": "85i", "that_mode_mostly_changes": ["Si2–O7", "O7–H12"], "free_energy_at_25_C_kJ_per_mol": {"ωB97M-V": 103.8, "PBE0-D3(BJ)": 98.0, "r²SCAN-D4": 92.1, "LC-ωPBE-D3(BJ)": 109.3, "CCSD(T)": 107.2, "ωB97M-V in C-PCM": 101.1}, "energy_without_thermal_terms_by_ωB97M-V_kJ_per_mol": 41.5, "centre": "Si2", "centre's_charge": 1.25, "centre's_neighbours": [{"atoms": "Si2–H5", "group": "H, which leaves", "length_ang": 1.488, "bond_order": 0.84, "charge": -0.22}, {"atoms": "Si2–O1", "group": "OH", "length_ang": 1.656, "bond_order": 0.75, "charge": -0.95, "hydrogen_bonds_accepted": 0, "angle_from_the_leaving_atom": 111}, {"atoms": "Si2–O3", "group": "OH", "length_ang": 1.68, "bond_order": 0.68, "charge": -0.86, "hydrogen_bonds_accepted": 1, "angle_from_the_leaving_atom": 106}, {"atoms": "Si2–Si4", "group": "SiH₃", "length_ang": 2.349, "bond_order": 0.92, "charge": 0.3, "angle_from_the_leaving_atom": 112}, {"atoms": "Si2–O7", "group": "O(O)", "length_ang": 2.717, "bond_order": 0.1, "charge": -0.6, "hydrogen_bonds_accepted": 2, "angle_from_the_leaving_atom": 78}], "other_changing_bonds": [{"atoms": "O3–H18", "length_ang": 1.424, "bond_order": 0.24}, {"atoms": "O7–H12", "length_ang": 1.728, "bond_order": 0.11}, {"atoms": "F8–H18", "length_ang": 1.008, "bond_order": 0.56}]}, {"point": "intermediate 1", "what": "an adduct", "molecules": "Si₂H₈O₄ + F⁻ + 3 H₂O", "free_energy_at_25_C_kJ_per_mol": {"ωB97M-V": 54.4, "PBE0-D3(BJ)": 53.7, "r²SCAN-D4": 42.8, "LC-ωPBE-D3(BJ)": 63.3, "CCSD(T)": 60.8, "ωB97M-V in C-PCM": 45.2}, "energy_without_thermal_terms_by_ωB97M-V_kJ_per_mol": -27.5, "centre": "Si2", "centre's_charge": 1.21, "centre's_neighbours": [{"atoms": "Si2–H5", "group": "H, which leaves", "length_ang": 1.483, "bond_order": 0.85, "charge": -0.23}, {"atoms": "Si2–O1", "group": "OH₂", "length_ang": 2.022, "bond_order": 0.34, "charge": -0.74, "hydrogen_bonds_accepted": 0, "angle_from_the_leaving_atom": 84}, {"atoms": "Si2–O3", "group": "OH", "length_ang": 1.668, "bond_order": 0.73, "charge": -0.94, "hydrogen_bonds_accepted": 0, "angle_from_the_leaving_atom": 115}, {"atoms": "Si2–Si4", "group": "SiH₃", "length_ang": 2.36, "bond_order": 0.9, "charge": 0.31, "angle_from_the_leaving_atom": 122}, {"atoms": "Si2–O7", "group": "O(O)", "length_ang": 1.772, "bond_order": 0.55, "charge": -0.58, "hydrogen_bonds_accepted": 0, "angle_from_the_leaving_atom": 97}]}, {"point": "saddle 2", "what": "Between the two ends of its descents, H5–O7 forms, Si2–H5 breaks, O6–O7 breaks, H18 moves from O3 to O11 and H24 moves from O11 to O6.", "unstable_mode_per_cm": "645i", "that_mode_mostly_changes": ["H5–O7", "O6–O7"], "free_energy_at_25_C_kJ_per_mol": {"ωB97M-V": 119.4, "PBE0-D3(BJ)": 96.3, "r²SCAN-D4": 55.4, "LC-ωPBE-D3(BJ)": 143.9, "CCSD(T)": 111.0, "ωB97M-V in C-PCM": 109.1}, "energy_without_thermal_terms_by_ωB97M-V_kJ_per_mol": 48.7, "centre": "Si2", "centre's_charge": 1.33, "centre's_neighbours": [{"atoms": "Si2–H5", "group": "H, which leaves", "length_ang": 1.606, "bond_order": 0.53, "charge": -0.18}, {"atoms": "Si2–O1", "group": "OH", "length_ang": 1.679, "bond_order": 0.69, "charge": -0.92, "hydrogen_bonds_accepted": 0, "angle_from_the_leaving_atom": 95}, {"atoms": "Si2–O3", "group": "OH", "length_ang": 1.747, "bond_order": 0.54, "charge": -0.8, "hydrogen_bonds_accepted": 1, "angle_from_the_leaving_atom": 164}, {"atoms": "Si2–Si4", "group": "SiH₃", "length_ang": 2.356, "bond_order": 0.88, "charge": 0.27, "angle_from_the_leaving_atom": 92}, {"atoms": "Si2–O7", "group": "O(O)", "length_ang": 1.699, "bond_order": 0.67, "charge": -0.58, "hydrogen_bonds_accepted": 0, "angle_from_the_leaving_atom": 63}], "other_changing_bonds": [{"atoms": "H5–O7", "length_ang": 1.732, "bond_order": 0.21}, {"atoms": "O6–O7", "length_ang": 1.705, "bond_order": 0.7}]}, {"point": "the products' complex", "molecules": "Si₂H₆O₃ + F⁻ + 4 H₂O", "free_energy_at_25_C_kJ_per_mol": {"ωB97M-V": -420.7, "PBE0-D3(BJ)": -421.5, "r²SCAN-D4": -430.6, "LC-ωPBE-D3(BJ)": -415.7, "CCSD(T)": -426.4, "ωB97M-V in C-PCM": -428.3}, "energy_without_thermal_terms_by_ωB97M-V_kJ_per_mol": -514.3, "centre": "Si2", "centre's_charge": 1.51, "centre's_neighbours": [{"atoms": "Si2–H5", "group": "H(O), which leaves", "length_ang": 4.059, "bond_order": 0, "charge": 0.38}, {"atoms": "Si2–O1", "group": "OH", "length_ang": 1.651, "bond_order": 0.75, "charge": -0.91, "hydrogen_bonds_accepted": 1}, {"atoms": "Si2–O3", "group": "OH", "length_ang": 1.668, "bond_order": 0.7, "charge": -0.9, "hydrogen_bonds_accepted": 1}, {"atoms": "Si2–Si4", "group": "SiH₃", "length_ang": 2.339, "bond_order": 0.92, "charge": 0.32}, {"atoms": "Si2–O6", "group": "OH", "length_ang": 1.627, "bond_order": 0.81, "charge": -0.95, "hydrogen_bonds_accepted": 0}]}], "barrier": {"at_25_C_kJ_per_mol": {"ωB97M-V": 119.4, "PBE0-D3(BJ)": 98.0, "r²SCAN-D4": 92.1, "LC-ωPBE-D3(BJ)": 143.9, "CCSD(T)": 111.0, "ωB97M-V in C-PCM": 109.1}, "range_over_the_methods_kJ_per_mol": 51.8, "that_range_as_percent_of_ωB97M-V's_barrier": 43, "by_ωB97M-V_it_runs": "from the separate reactants to saddle 2", "its_parts_by_ωB97M-V_kJ_per_mol": {"energy_in_a_vacuum": -10.3, "the_continuum": 58.9, "zero_point_energy": 3.6, "thermal_enthalpy": -8.1, "minus_T_times_entropy": 75.2}, "the_same_rise_by_the_structures'_B3LYP-D4_kJ_per_mol": 97.4}, "rates": [{"celsius": 25, "barrier_by_ωB97M-V_kJ_per_mol": 119.4, "log10_of_the_rate_per_second_with_1_mol_per_L_of_etchant_with_its_parts_together": {"ωB97M-V": -8.1, "PBE0-D3(BJ)": -4.4, "r²SCAN-D4": -3.3, "LC-ωPBE-D3(BJ)": -12.4, "CCSD(T)": -6.6, "ωB97M-V in C-PCM": -6.3}}, {"celsius": 80, "barrier_by_ωB97M-V_kJ_per_mol": 132.6, "log10_of_the_rate_per_second_with_1_mol_per_L_of_etchant_with_its_parts_together": {"ωB97M-V": -6.7, "PBE0-D3(BJ)": -3.3, "r²SCAN-D4": -2.4, "LC-ωPBE-D3(BJ)": -10.4, "CCSD(T)": -5.5, "ωB97M-V in C-PCM": -5.2}}], "another_path": {"mechanism": "oxidation in several steps", "points": ["the reactants' complex", {"point": "saddle 3", "what": "Between the two ends of its descents, Si2–O7 forms and H17 moves from O7 to F8.", "unstable_mode_per_cm": "87i", "that_mode_mostly_changes": ["Si2–O7", "F8–H17"], "free_energy_at_25_C_kJ_per_mol": {"ωB97M-V": 69.5, "PBE0-D3(BJ)": 68.9, "r²SCAN-D4": 62.0, "LC-ωPBE-D3(BJ)": 74.4, "CCSD(T)": 76.5, "ωB97M-V in C-PCM": 63.2}, "energy_without_thermal_terms_by_ωB97M-V_kJ_per_mol": -7.6, "centre": "Si2", "centre's_charge": 1.2, "centre's_neighbours": [{"atoms": "Si2–H5", "group": "H, which leaves", "length_ang": 1.482, "bond_order": 0.85, "charge": -0.21}, {"atoms": "Si2–O1", "group": "OH", "length_ang": 1.7, "bond_order": 0.66, "charge": -0.86, "hydrogen_bonds_accepted": 2, "angle_from_the_leaving_atom": 113}, {"atoms": "Si2–O3", "group": "OH", "length_ang": 1.727, "bond_order": 0.62, "charge": -0.9, "hydrogen_bonds_accepted": 1, "angle_from_the_leaving_atom": 99}, {"atoms": "Si2–Si4", "group": "SiH₃", "length_ang": 2.354, "bond_order": 0.93, "charge": 0.33, "angle_from_the_leaving_atom": 125}, {"atoms": "Si2–O7", "group": "OH(O)", "length_ang": 2.125, "bond_order": 0.29, "charge": -0.43, "hydrogen_bonds_accepted": 0, "angle_from_the_leaving_atom": 76}], "other_changing_bonds": [{"atoms": "O7–H17", "length_ang": 1.116, "bond_order": 0.52}, {"atoms": "F8–H17", "length_ang": 1.251, "bond_order": 0.31}]}, {"point": "intermediate 2", "what": "an adduct", "molecules": "Si₂H₇O₄⁻ + HF + 3 H₂O", "free_energy_at_25_C_kJ_per_mol": {"ωB97M-V": 61.2, "PBE0-D3(BJ)": 60.3, "r²SCAN-D4": 52.2, "LC-ωPBE-D3(BJ)": 69.6, "CCSD(T)": 66.4, "ωB97M-V in C-PCM": 49.6}, "energy_without_thermal_terms_by_ωB97M-V_kJ_per_mol": -18.9, "centre": "Si2", "centre's_charge": 1.23, "centre's_neighbours": [{"atoms": "Si2–H5", "group": "H, which leaves", "length_ang": 1.496, "bond_order": 0.83, "charge": -0.23}, {"atoms": "Si2–O1", "group": "OH", "length_ang": 1.832, "bond_order": 0.48, "charge": -0.85, "hydrogen_bonds_accepted": 1, "angle_from_the_leaving_atom": 90}, {"atoms": "Si2–O3", "group": "OH", "length_ang": 1.702, "bond_order": 0.67, "charge": -0.9, "hydrogen_bonds_accepted": 1, "angle_from_the_leaving_atom": 117}, {"atoms": "Si2–Si4", "group": "SiH₃", "length_ang": 2.371, "bond_order": 0.88, "charge": 0.26, "angle_from_the_leaving_atom": 127}, {"atoms": "Si2–O7", "group": "O(O)", "length_ang": 1.819, "bond_order": 0.52, "charge": -0.59, "hydrogen_bonds_accepted": 0, "angle_from_the_leaving_atom": 83}]}, {"point": "saddle 4", "what": "Between the two ends of its descents, H5–O7 forms, Si2–H5 breaks and O6–O7 breaks.", "unstable_mode_per_cm": "673i", "that_mode_mostly_changes": ["H5–O7", "O6–O7"], "free_energy_at_25_C_kJ_per_mol": {"ωB97M-V": 126.0, "PBE0-D3(BJ)": 101.9, "r²SCAN-D4": 63.1, "LC-ωPBE-D3(BJ)": 151.7, "CCSD(T)": 109.5, "ωB97M-V in C-PCM": 116.3}, "energy_without_thermal_terms_by_ωB97M-V_kJ_per_mol": 52.0, "centre": "Si2", "centre's_charge": 1.33, "centre's_neighbours": [{"atoms": "Si2–H5", "group": "H, which leaves", "length_ang": 1.619, "bond_order": 0.49, "charge": -0.17}, {"atoms": "Si2–O1", "group": "OH", "length_ang": 1.697, "bond_order": 0.66, "charge": -0.89, "hydrogen_bonds_accepted": 1, "angle_from_the_leaving_atom": 94}, {"atoms": "Si2–O3", "group": "OH", "length_ang": 1.72, "bond_order": 0.59, "charge": -0.84, "hydrogen_bonds_accepted": 1, "angle_from_the_leaving_atom": 163}, {"atoms": "Si2–Si4", "group": "SiH₃", "length_ang": 2.355, "bond_order": 0.88, "charge": 0.28, "angle_from_the_leaving_atom": 91}, {"atoms": "Si2–O7", "group": "O(O)", "length_ang": 1.699, "bond_order": 0.68, "charge": -0.59, "hydrogen_bonds_accepted": 0, "angle_from_the_leaving_atom": 61}], "other_changing_bonds": [{"atoms": "H5–O7", "length_ang": 1.694, "bond_order": 0.23}, {"atoms": "O6–O7", "length_ang": 1.733, "bond_order": 0.68}]}, "the products' complex"], "barrier_at_25_C_kJ_per_mol": {"ωB97M-V": 126.0, "PBE0-D3(BJ)": 101.9, "r²SCAN-D4": 63.1, "LC-ωPBE-D3(BJ)": 151.7, "CCSD(T)": 109.5, "ωB97M-V in C-PCM": 116.3}}, "net_reaction": {"about": "That bond's reaction with the neutral reagent, between separate molecules in the continuum with no explicit water, each at 1 mol/L but for water, which is pure. The path's own products may differ from these, as by taking up water. Against eight measured equilibria, ωB97M-V's net reactions are 28 kJ/mol (109%) too favourable for the four in which HF replaces a borate's OH, and 6 (47%) off on average for the rest.", "smiles": "OO + O[SiH](O)[SiH3] >> O + O[Si](O)(O)[SiH3]", "free_energy_at_25_C_kJ_per_mol": {"ωB97M-V": -448.6, "PBE0-D3(BJ)": -442.6, "r²SCAN-D4": -447.5, "LC-ωPBE-D3(BJ)": -448.8, "CCSD(T)": -459.9, "ωB97M-V in C-PCM": -446.1}, "energy_without_thermal_terms_by_ωB97M-V_kJ_per_mol": -467.0}, "other_saddles_or_held_points": {"about": "These are the structures' own B3LYP-D4 energies, with no thermal terms, above the reactants' complex. None is on the paths above.", "list": [{"between": ["the reactants' complex", "an adduct"], "is_a_saddle": true, "energy_kJ_per_mol": 45.5, "changing_bonds_ang": ["Si–F 2.47"]}, {"between": ["the reactants' complex", "an adduct"], "is_a_saddle": true, "energy_kJ_per_mol": 64.5, "changing_bonds_ang": ["Si–O 2.38"]}, {"between": ["the products' complex", "an adduct"], "is_a_saddle": true, "energy_kJ_per_mol": 105.7, "changing_bonds_ang": ["Si–H 1.62", "H–O 1.63", "O–O 1.70"]}, {"between": ["the reactants' complex", "the products' complex"], "is_a_saddle": true, "energy_kJ_per_mol": 107.9, "changing_bonds_ang": ["Si–H 1.59", "H–O 1.70", "O–O 1.75", "O–H 1.39", "F–H 1.03"]}]}, "starts_in_the_search": 7920, "series": ["Si–H, with OH or SiH₃ on the centre, in which what changes is the number of SiH₃ groups on the centre", "Si(SiH₃)–H, with H or OH on the centre, in which what changes is the number of OH groups on the centre", "Si(SiH₃)(OH)₂–H with each etchant"], "structures_ang": {"the separate cluster": ["O -0.580 -1.739 -0.447", "Si -0.658 -0.163 0.062", "O -0.784 -0.036 1.710", "Si 1.394 0.815 -0.506", "H -1.400 -2.255 -0.507", "H -1.851 0.473 -0.554", "H -1.647 -0.178 2.130", "H 1.439 2.221 -0.027", "H 2.509 0.057 0.121", "H 1.578 0.806 -1.981"], "the reactants' complex": ["O 0.779 -0.051 -1.514", "Si 1.575 -1.187 -0.608", "O 0.549 -2.090 0.299", "Si 3.146 0.012 0.670", "H 2.255 -2.169 -1.495", "O -2.831 -0.405 -0.287", "O -3.063 1.010 -0.127", "F -1.321 -1.016 1.648", "O -0.386 1.279 2.427", "O -1.507 -0.826 -2.631", "O -0.576 2.027 -0.216", "H -0.026 -0.347 -2.029", "H -0.163 -1.651 0.862", "H 4.011 0.855 -0.201", "H 2.486 0.902 1.662", "H 4.026 -0.930 1.414", "H -2.150 1.409 -0.244", "H -2.257 -0.654 0.514", "H 0.530 1.143 2.712", "H -0.724 0.370 2.193", "H -1.858 -0.211 -3.293", "H -2.047 -0.671 -1.815", "H -0.038 1.350 -0.683", "H -0.411 1.853 0.743"], "saddle 1": ["O -2.031 -0.593 0.188", "Si -0.718 0.410 0.068", "O 0.063 0.129 1.529", "Si 0.744 -0.097 -1.699", "H -1.124 1.841 0.077", "O -3.182 1.733 -1.938", "O -2.344 0.541 -2.105", "F -0.458 -1.469 3.284", "O 2.296 -1.771 3.787", "O -1.680 0.674 -4.620", "O 2.672 0.162 1.868", "H -2.509 -0.405 -0.668", "H 1.064 0.211 1.588", "H 0.214 -1.225 -2.510", "H 0.930 1.081 -2.588", "H 2.093 -0.499 -1.203", "H -2.608 2.331 -1.429", "H -0.295 -0.806 2.542", "H 1.318 -1.746 3.761", "H 2.529 -1.497 4.688", "H -1.916 0.623 -3.633", "H -0.840 1.154 -4.651", "H 3.110 -0.234 1.099", "H 2.672 -0.544 2.562"], "intermediate 1": ["O 0.360 0.621 0.462", "Si -1.638 0.698 0.166", "O -1.647 -0.808 -0.550", "Si -1.148 2.648 -1.069", "H -1.703 0.691 1.648", "O -4.203 -0.021 0.500", "O -3.360 0.996 -0.129", "F 1.325 -1.125 1.989", "O 0.162 -2.704 0.276", "O 2.109 0.005 -1.483", "O 3.484 -1.252 0.526", "H 0.945 0.473 -0.332", "H -0.957 -1.464 -0.286", "H -0.713 3.736 -0.147", "H -0.020 2.401 -2.010", "H -2.284 3.180 -1.870", "H -3.939 -0.830 0.022", "H 0.705 -0.046 1.151", "H -0.322 -3.411 0.727", "H 0.616 -2.192 0.999", "H 2.723 -0.433 -0.838", "H 2.605 0.758 -1.838", "H 4.184 -0.717 0.928", "H 2.715 -1.203 1.160"], "saddle 2": ["O 2.289 0.132 1.465", "Si 1.719 0.035 -0.111", "O 0.211 -0.645 0.449", "Si 2.483 -1.785 -1.398", "H 2.833 1.014 -0.729", "O -0.523 1.609 -1.134", "O 1.160 1.405 -0.946", "F -1.016 -0.054 2.363", "O -3.386 -0.468 1.005", "O -1.208 2.566 1.357", "O -1.828 -0.778 -1.305", "H 3.136 0.591 1.558", "H -0.395 -0.326 1.479", "H 1.907 -3.113 -1.039", "H 3.965 -1.905 -1.290", "H 2.181 -1.555 -2.842", "H -0.467 2.281 -1.833", "H -0.484 -0.837 -0.236", "H -3.819 -1.278 1.314", "H -2.614 -0.351 1.598", "H -1.183 1.730 1.860", "H -0.968 2.284 0.442", "H -2.489 -0.694 -0.580", "H -1.504 0.142 -1.448"], "the products' complex": ["O -0.443 0.848 -0.860", "Si 0.620 1.206 0.351", "O -0.242 1.604 1.722", "Si 1.975 2.954 -0.412", "H -0.096 -2.343 -1.484", "O 1.565 -0.050 0.772", "O -0.578 -2.881 -0.819", "F 0.494 -2.207 1.488", "O -1.571 -0.897 2.459", "O -2.394 -0.867 -0.224", "O 0.648 -1.056 -2.614", "H -1.228 0.261 -0.637", "H -0.912 2.302 1.651", "H 3.018 3.287 0.594", "H 2.649 2.579 -1.683", "H 1.158 4.173 -0.659", "H -0.129 -2.679 0.045", "H 1.152 -0.933 1.068", "H -1.211 0.009 2.427", "H -0.804 -1.460 2.166", "H -1.878 -1.661 -0.506", "H -2.286 -0.871 0.756", "H 0.223 -1.022 -3.484", "H 0.272 -0.296 -2.116"], "saddle 3": ["O 0.582 1.160 -0.310", "Si 0.035 -0.423 -0.607", "O 1.046 -0.791 -1.958", "Si 0.876 -2.110 0.804", "H -1.288 -0.459 -1.274", "O -0.922 -0.026 2.340", "O -1.352 -0.081 0.965", "F -3.059 1.546 0.754", "O -1.485 3.145 -0.691", "O 0.478 2.279 2.173", "O 1.464 -3.330 -2.983", "H 1.384 1.381 -0.809", "H 0.893 -0.265 -2.759", "H 1.696 -3.081 0.028", "H 1.768 -1.537 1.849", "H -0.197 -2.883 1.483", "H -2.161 0.682 0.870", "H -0.433 0.841 2.391", "H -2.146 2.630 -0.167", "H -0.698 2.568 -0.658", "H -0.106 3.053 2.150", "H 0.593 2.020 1.228", "H 1.314 -2.438 -2.591", "H 1.717 -3.881 -2.228"], "intermediate 2": ["O 2.014 1.901 -0.316", "Si 0.197 1.779 -0.120", "O 0.164 0.417 -1.139", "Si 0.482 1.333 2.191", "H 0.039 3.120 -0.763", "O -2.183 0.791 0.805", "O -1.610 1.898 0.042", "F 3.633 0.357 0.541", "O 1.153 -1.956 -0.226", "O -1.188 -3.285 -0.705", "O -2.310 -0.896 -1.331", "H 2.292 2.146 -1.213", "H 0.868 -1.058 -0.537", "H 1.754 1.893 2.738", "H -0.605 1.885 3.047", "H 0.546 -0.134 2.472", "H -2.362 0.125 0.097", "H 2.924 1.014 0.166", "H -0.299 -2.885 -0.523", "H 1.290 -1.853 0.728", "H -1.044 -3.900 -1.440", "H -2.008 -1.829 -1.178", "H -0.731 0.071 -1.342", "H -3.015 -0.932 -1.993"], "saddle 4": ["O 1.816 0.322 1.170", "Si 1.077 -0.050 -0.311", "O -0.368 -0.658 0.396", "Si 1.820 -2.042 -1.324", "H 2.128 0.825 -1.178", "O -1.214 1.556 -1.324", "O 0.489 1.249 -1.236", "F -1.708 -2.438 -0.501", "O 0.420 1.719 3.109", "O -1.750 1.385 1.524", "O -2.147 -0.609 -2.655", "H 2.669 0.774 1.082", "H -1.133 -1.686 -0.106", "H 1.360 -2.101 -2.741", "H 1.386 -3.307 -0.666", "H 3.310 -2.050 -1.357", "H -1.439 1.631 -0.375", "H -0.952 -0.006 0.863", "H 0.977 1.232 2.454", "H 0.787 2.615 3.133", "H -1.065 1.610 2.204", "H -2.572 1.211 2.006", "H -1.814 0.170 -2.137", "H -2.078 -1.352 -2.029"]}, "run_times": ["search by a learned potential (OrbMol-v2) plus a model of solvation (24 atoms): 486 s on 32 vCPUs (AMD EPYC).", "convergence of saddles, with the descents to their ends, by B3LYP-D4 in C-PCM water, in PySCF, 13 runs (24 atoms): 51 to 1,584 s each on 8 vCPUs (AMD EPYC, Intel Xeon).", "relaxation of the lowest candidates by B3LYP-D4 in C-PCM water, in PySCF, 4 runs (24 atoms): 254 to 385 s each on 8 vCPUs (AMD EPYC, Intel Xeon).", "vibrations by B3LYP-D4 in C-PCM water, in PySCF, 8 runs (24 atoms): 482 to 896 s each on 16 vCPUs (AMD EPYC, Intel Xeon).", "def2-TZVPD single points in PySCF, in four functionals in SMD water, and in ωB97M-V also in C-PCM and a vacuum, 15 runs (3 to 24 atoms): 18 to 1,387 s each on 4 vCPUs (AMD EPYC, Intel Xeon).", "search by a learned potential (OrbMol-v2) plus a model of solvation, 3 runs (3 to 10 atoms): 10 to 215 s each on 4 vCPUs (AMD EPYC).", "relaxation of the lowest candidates by B3LYP-D4 in C-PCM water, in PySCF, 5 runs (3 to 14 atoms): 17 to 152 s each on 4 vCPUs (AMD EPYC).", "vibrations by B3LYP-D4 in C-PCM water, in PySCF, 5 runs (3 to 14 atoms): 7 to 247 s each on 4 vCPUs (AMD EPYC).", "search by a learned potential (OrbMol-v2) plus a model of solvation, 2 runs (11 to 14 atoms): 36 to 355 s each on 16 vCPUs (AMD EPYC)."]}